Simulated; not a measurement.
{"fragment": "Si", "formula": "Si", "covered_by": "CH3*, 6 in the cell, or 5.2 a nm²", "face": "NiSi₂(111)", "about": "Part of a network of reactions for the thermal atomic layer deposition of NiSi2 on itself. The slab was cut from the crystal at rev-vdW-DF2's lattice (a = 5.437 Å), and is 10.9 Å thick, with its lowest 50% of atoms held and Si outermost. In rev-vdW-DF2 it had the lowest surface energy of 18 endings of 9 low-index faces that aren't polar, each in its smallest cell, at chemical potentials midway between those of the film's equilibria with its two neighbouring solids. In rev-vdW-DF2's tests of this slab with Cl, CO and an adatom, a finer k-mesh than the energies' moved an energy of adsorption by up to 0.02 eV (2.5%), a wider cell (where the site was the same) by 0.009 eV (1.1%), and more held layers by 0.01 eV (1.2%), where the percentages are of those energies' mean size.", "method": "Plane-wave PAW DFT in our DFT code. rev-vdW-DF2 made the structures and vibrations, from starts that learned potentials proposed, and r²SCAN+rVV10, optB88-vdW and RPBE are single points on those structures. optB88-vdW is close kin to rev-vdW-DF2, so their agreement shows little. RPBE has no dispersion, so it binds large fragments too weakly, to the slab and to each other. A star marks what is adsorbed. Energies are electronic, with no zero-point energy unless they say so. PET-MAD ran with D3 dispersion. The slab is Ni36Si72, with its lowest 54 atoms held, in a cell of 1.15 nm² by 27.5 Å, with a dipole correction. Its k-mesh is 2×2 shifted for structures and 3×3 shifted for energies, which are extrapolated from a Gaussian smearing of 0.2 eV. Each energy had a search for lower electronic states. rev-vdW-DF2's also tested for a magnet, and the other methods have spin only where it found one. In a bond or a structure the slab's atoms are marked (s) and the layer's (l), and z is from the slab's highest atom under the layer alone. Atoms count as bonded within 1.22 times the sum of their covalent radii plus 0.1 Å, and hollows of different stacking aren't told apart. Wavenumbers are with the slab held still, so by the reduced mass the stretch of a bond to one of its atoms is too low, by up to about half where that atom is much the lighter. The layer is held still too, so the stretch of a heavy atom's bond to one of its light atoms can be several times too low. The layer's copies are spectators, and whatever the equation names is added to them. Every structure has that same count, which stay whole on the slab but are arranged anew, and its energy is taken against the layer alone, as its own search arranged it, which needn't be the lowest way. What is added can squeeze the spectators into the rest of a small cell, which can cost more than on a wide face at this coverage. Only a metal atom that is added, bare or in a complex, may bond to spectators, and not if one of its ligands is their like. Any other bond to one counts as another species, and so as another step. Whether such a layer would form, or last at a process's temperature, isn't tested here.", "the_layer_alone_in_rev-vdW-DF2": {"copies_by_their_bonds": {"C to 1 Si": 6}}, "known_errors": ["Against 9 binding energies of H, O and small molecules on Ru, Rh and Ir, derived from measurements, the mean absolute error was 0.33 eV (29% of the mean size) in rev-vdW-DF2, 0.49 (43%) in r²SCAN+rVV10, 0.33 (29%) in optB88-vdW and 0.29 (25%) in RPBE. In rev-vdW-DF2, all of them were too strong. RPBE's error is mostly that of NH₃ and two alkanes, which it binds too weakly or not at all. In rev-vdW-DF2, 7 differences between them of over 0.2 eV (0.61 on average) were 25% off, and 100% had the right sign. So rev-vdW-DF2 missed our pass mark (0.2 eV and 25%, with differences under 50% off and 85% right in sign). Trends between faces are barely tested. No measured case had a halogen, a precursor or a large ligand, or was on Mo or a compound.", "No measured case had B, Si, P, a bare cluster or a C–C scission, and the error in an energy of formation grows with each atom.", "That check is of clean faces. Among spectators only two values were checked, water's binding among O on Ru and CO's barrier to burning among O on Rh (with 0.44 of a layer, against the measured 0.5), and the mean absolute error was 0.18 eV (20% of the mean size) in rev-vdW-DF2, 0.33 (37%) in r²SCAN+rVV10, 0.18 (21%) in optB88-vdW and 0.27 (30%) in RPBE. These are too few for a pass.", "A lower arrangement may exist. A fragment that is no step's reactant has seldom had such a start.", "Of 161 random states and tops on covered faces, a search twice as long from another seed found one lower by over 0.1 eV for 29 (18%), by 1.12 eV at most, and only a higher one for 25. It found one for 1 of the 2 that had none.", "In 14 random cases with no spin in the narrower cells, VASP's r²SCAN+rVV10 gave the saddles' heights over their two ends within 0.008 eV of this program's on average (1.0% of their mean size), and 0.04 eV at worst."], "search": "The learned potential PET-MAD relaxed 65 starts, and then 32 changes to the lowest. Another learned potential relaxed the lowest again. DFT relaxed 3 of the proposed structures.", "reaction": "SiH4(g) → Si* + 2 H2(g)", "its_energy_eV": {"covered": {"rev-vdW-DF2": -0.01, "r²SCAN+rVV10": 0.12, "optB88-vdW": 0.04, "RPBE": 0.33, "range": "0.34 eV, 272% of their mean size (0.13 eV without RPBE)", "signs": "too near zero to tell"}, "clean": {"rev-vdW-DF2": -0.13, "r²SCAN+rVV10": 0.02, "optB88-vdW": -0.09, "RPBE": 0.02}}, "rise_from_the_clean_face_eV": {"rev-vdW-DF2": 0.12, "r²SCAN+rVV10": 0.1, "optB88-vdW": 0.13, "RPBE": 0.31, "range": "0.21 eV, 127% of their mean size (0.03 eV without RPBE)", "signs": "agree"}, "in_rev-vdW-DF2": {"bonded": "Si to 1 Ni and 3 Si", "bonded_on_the_clean_face": "Si to 1 Ni and 3 Si", "bonds_to_the_slab_Å": {"Si1–Ni(s)": [2.42], "Si1–Si(s)": [2.53, 2.54, 2.54]}, "bader_charge_e": 0.09, "work_function_eV": {"the_layer_alone": 4.17, "with_it": 4.3}, "wavenumbers_cm-1": "188 190 267", "to_the_nearest_spectators_Å": ["Si1–H(l) 3.44", "Si1–H(l) 3.46", "Si1–H(l) 3.46"], "structure_Å": "Si1 0.00 0.00 1.43; Ni(s) 0.00 0.00 -0.99; Si(s) -1.86 -1.08 0.08; Si(s) 1.87 -1.07 0.10; Si(s) 0.00 2.15 0.08; H(l) 0.23 -3.34 2.25; H(l) 2.78 1.88 2.26; H(l) -3.00 1.50 2.25"}, "run_times": ["a search for a fragment's layers with the learned potential PET-MAD (180 atoms): 7,710 s on 16 vCPUs (AMD EPYC).", "anneals by molecular dynamics, and relaxations with a learned potential, and not DFT (132 atoms): 97 s on one shared H100.", "relaxations with a learned potential, and not DFT, 2 runs (132 to 133 atoms): 1 s each on one shared H100.", "rev-vdW-DF2 relaxation of a slab in our DFT code, 6 runs (132 to 133 atoms): 82 to 229 s each on 16 vCPUs (AMD EPYC).", "rev-vdW-DF2 single point on a slab in our DFT code, with a search for lower electronic states, 3 runs (132 to 133 atoms): 97 to 645 s each on 16 vCPUs (AMD EPYC, Intel Xeon).", "a search for a fragment's poses with the learned potential PET-MAD (109 atoms): 96 s on 16 vCPUs (AMD EPYC).", "a search for a fragment's poses among spectators with the learned potential PET-MAD (133 atoms): 388 s on 16 vCPUs (AMD EPYC).", "r²SCAN+rVV10 single point on a slab in our DFT code, with a search for lower electronic states, 2 runs (132 to 133 atoms): 200 to 415 s each on 16 vCPUs (AMD EPYC, Intel Xeon).", "optB88-vdW single point on a slab in our DFT code, with a search for lower electronic states, 2 runs (132 to 133 atoms): 85 to 101 s each on 16 vCPUs (AMD EPYC, Intel Xeon).", "RPBE single point on a slab in our DFT code, with a search for lower electronic states, 2 runs (132 to 133 atoms): 39 to 65 s each on 16 vCPUs (AMD EPYC).", "rev-vdW-DF2 force constants of an adsorbate by finite differences in our DFT code (133 atoms): 284 s on 16 vCPUs (Intel Xeon)."]}